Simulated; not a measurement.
{"formula": "Ti5Ge4", "space_group": "Pnma", "property": "core-level shift in X-ray photoemission", "of": {"line": "Ti 2p", "reference": "titanium, in space group 194"}, "method": {"name": "r²SCAN without spin–orbit coupling, with a core electron lifted to the Fermi level on one atom in a supercell of 72 atoms, and the valence electrons relaxed (ΔSCF). Our own script subtracts the reference crystal's result", "program": "VASP 6.6.1", "known_error": "In our tests on 43 lines of metals it missed the measured shifts by 0.3 eV on average, and Pd's and Pt's in intermetallics were about 0.6 too high."}, "notes": ["The sites of Ti are numbered as the structure lists them, and a value without a site is the mean over its atoms.", "A positive shift is a higher binding energy than the reference's. The initial-state part is from the level's depth in the ground state, and the screening part is positive where the hole is screened less well than in the reference. Satellites, vibrations and surfaces are left out.", "The level's depth is from the crystal's own cell, and the screening part from two runs of the supercell with the same settings, with the hole and without. There the hole's atom is a species of its own, and the others may have softer PAW files.", "The reference was calculated at its measured structure."], "structure": {"cell": {"a": 6.651, "b": 12.793, "c": 6.757}, "sites": [["Ti", "4c", 0.1746, 0.25, 0.0033], ["Ti", "8d", 0.0142, 0.094, 0.6783], ["Ti", "8d", 0.1484, 0.6256, 0.8338], ["Ge", "4c", 0.0476, 0.25, 0.3887], ["Ge", "4c", 0.3182, 0.25, 0.6511], ["Ge", "8d", 0.1936, 0.0396, 0.037]], "relaxed_in": "r²SCAN", "starting_structure": "a calculated one from the Materials Project"}, "values": {"binding_energy_from_the_fermi_level_eV": 453.89, "binding_energy_shift_eV": 0.09, "initial_state_part_eV": 0.09, "screening_part_eV": -0.01, "binding_energy_from_the_fermi_level_by_site_eV": {"Ti1": 453.54, "Ti2": 454.21, "Ti3": 453.73}, "binding_energy_shift_by_site_eV": {"Ti1": -0.26, "Ti2": 0.41, "Ti3": -0.07}, "initial_state_part_by_site_eV": {"Ti1": -0.34, "Ti2": 0.49, "Ti3": -0.09}, "screening_part_by_site_eV": {"Ti1": 0.09, "Ti2": -0.08, "Ti3": 0.02}, "counted_from": "the Fermi level", "reference_counted_from": "the Fermi level"}, "ground_state": {"method": "r²SCAN", "program": "our DFT code", "energy_above_hull_meV_per_atom": 0, "magnetic_order": "none"}, "run_times": {"this_property": ["VASP, r²SCAN ground state with its core levels, 2 runs: 37 s (2 atoms, 6,776 k-points) and 54 min (36 atoms, 180 k-points) on 16 vCPUs (AMD EPYC).", "VASP, r²SCAN ΔSCF core-level binding energy from a ground state and a core-hole run, 4 runs: from 8.3 min (36 atoms, 4×4×4 k-mesh) to 48 min (72 atoms, 32 k-points) on 16 vCPUs (AMD EPYC), summing to 2.4 h.", "Together these used 52 vCPU-hours.", "Its runs, timed or not, include those on its reference."]}}